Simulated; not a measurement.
{"material": "monolayer arsenene on Fe(110)", "family": "contacts to monolayer semiconductors", "design": {"channel": "arsenene", "contact": "Fe", "face": null}, "system": "monolayer arsenene on Fe(110)", "channel": "arsenene", "contact": "Fe", "contact_structure": "bcc", "contact_face": "(110)", "method": "One unstrained sheet on a slab of the contact, relaxed in r²SCAN+rVV10 by our DFT code, with 0.1 eV of Gaussian smearing, from a structure that the learned potential PET-MAD had chosen and relaxed. The free sheet's HSE06 band edges, with spin–orbit shifts from r²SCAN in VASP, are placed by the electrostatic potential at the sheet's innermost atoms. The values are the cells' weighted mean.", "check_against_measurements": {"summary": "Against published spectra of 18 monolayers on clean conductors (such as those of Bruix et al.), hole barriers were 0.20 eV off (root mean square, and 0.64 at worst), and the change from one channel to another 0.13 eV off, while three monolayer transistors' electron barriers (Xing et al. and Liu et al.) were 0.16 to 0.63 eV under the calculated ones. The change from one contact to another is much less sure: in those spectra it was 0.23 eV off, no better than predicting no change (0.20), and in devices, mostly of thicker flakes that were calculated as one sheet, it was 0.34 eV off against 0.42, a gain that rests on one laboratory's series, with only 5 of 14 large calculated changes measured at half their size or more. One more measured contact gave no result, as its relaxation didn't settle. A later comparison, with one spectrum each of MoSSe, WSSe, PtTe₂, phosphorene, arsenene and PbI₂ (such as that of Sakano et al.), was worse: their hole barriers were 0.38 eV off (0.73 for phosphorene), and a change of channel 0.41 eV, against 0.73 for predicting none. Beyond those, only the dichalcogenides of Mo and W, PtSe₂, InSe and GaSe were compared. The other properties, the metallic compounds and most of the other contacts weren't.", "properties": {"electron barrier": {"bar": "missed, with an error of 0.23 eV in a change of contact in spectra, against 0.20 for predicting no change, though it met the bar in devices and, over all the spectra, for a change of channel", "least_change_taken_as_resolved": "0.45 eV"}, "hole barrier": {"bar": "missed, with an error of 0.23 eV in a change of contact in spectra, against 0.20 for predicting no change, though it met the bar in devices and, over all the spectra, for a change of channel", "least_change_taken_as_resolved": "0.45 eV"}}, "failed": {"a barrier's change between two contacts, against spectra": "an error in a change of 0.23 eV, against a bar of 0.40 and 0.20 for predicting no change, though it beat that against devices"}}, "limits": "This is an ideal, clean and static contact to an undoped sheet, unlike a metal that is evaporated straight onto one. The free sheet's edges are moved rigidly, which leaves out the contact's screening of the gap and the mixing of their states. Barriers read from transistors can be far lower. Only pure Fe, Co and Ni have spin, and no charge density wave is looked for, though a contact's free top layer can relax into one. The sheet can shift one thin slab's work function by up to about 0.3 eV.", "caution": "Some of these results are doubtful; see the notes after them.", "definitions": "The electron barrier is the sheet's conduction edge less the Fermi level, and the hole barrier the Fermi level less its valence edge. The spacing is between the two facing planes of atoms. The work of separation parts the two without letting either relax.", "free_sheet": {"structure": "buckled honeycomb", "lattice_A": [3.559, 3.559], "ionisation_energy_eV": 5.683, "electron_affinity_eV": 3.578}, "values": {"electron_barrier_eV": 0.787, "hole_barrier_eV": 1.318, "work_function_of_slab_underside_eV": 4.952, "vacuum_level_change_on_adding_sheet_eV": -0.466, "rigid_work_of_separation_J_per_m2": 1.799, "spacing_between_outer_planes_A": 2.198}, "cells": [{"contact_thickness": "5 planes", "contact_strains": [0.0172, -0.0033], "area_A2": 87.78, "weight": 0.5, "values": {"electron_barrier_eV": 0.779, "hole_barrier_eV": 1.326, "work_function_of_slab_underside_eV": 4.95, "vacuum_level_change_on_adding_sheet_eV": -0.473, "rigid_work_of_separation_J_per_m2": 1.794, "spacing_between_outer_planes_A": 2.194}, "largest_force_eV_per_A": 0.019, "structure_from_learned_potential": {"cell_A": [[-1.78, 9.248, 0.0], [-8.899, -3.083, 0.0], [0.0, 0.0, 24.94]], "symbols": ["As", "As", "As", "As", "As", "As", "As", "As", "As", "As", "As", "As", "As", "As", "As", "As", "Fe", "Fe", "Fe", "Fe", "Fe", "Fe", "Fe", "Fe", "Fe", "Fe", "Fe", "Fe", "Fe", "Fe", "Fe", "Fe", "Fe", "Fe", "Fe", "Fe", "Fe", "Fe", "Fe", "Fe", "Fe", "Fe", "Fe", "Fe", "Fe", "Fe", "Fe", "Fe", "Fe", "Fe", "Fe", "Fe", "Fe", "Fe", "Fe", "Fe", "Fe", "Fe", "Fe", "Fe", "Fe", "Fe", "Fe", "Fe", "Fe", "Fe", "Fe", "Fe", "Fe", "Fe", "Fe", "Fe", "Fe", "Fe", "Fe", "Fe", "Fe", "Fe", "Fe", "Fe", "Fe", "Fe", "Fe", "Fe", "Fe", "Fe", "Fe", "Fe", "Fe", "Fe", "Fe"], "positions_A": [[-14.249, 4.096, 16.337], [-12.425, 5.112, 17.661], [-15.999, 7.127, 16.253], [-14.178, 8.202, 17.526], [-10.561, 4.086, 16.425], [-8.88, 5.146, 17.94], [-12.348, 7.147, 16.104], [-10.623, 8.231, 17.655], [-14.146, 10.324, 16.265], [-12.424, 11.308, 17.85], [-7.138, 4.14, 16.418], [-5.269, 5.106, 17.713], [-8.798, 7.131, 16.42], [-7.084, 8.218, 17.835], [-10.663, 10.33, 16.346], [-8.822, 11.283, 17.713], [-3.647, 7.072, 14.119], [-2.671, 4.722, 14.16], [-1.539, 2.479, 14.125], [-0.432, 0.25, 14.129], [-6.079, 6.936, 14.158], [-5.119, 4.58, 14.127], [-4.059, 2.346, 14.16], [-2.916, 0.1, 14.126], [-8.627, 6.688, 14.18], [-7.568, 4.376, 14.174], [-6.522, 2.148, 14.127], [-5.426, -0.047, 14.16], [-10.1, 4.138, 14.181], [-9.038, 1.805, 14.159], [-7.952, -0.38, 14.118], [-2.492, 8.015, 12.384], [-1.424, 5.754, 12.384], [-9.254, 0.411, 12.384], [-8.187, -1.85, 12.384], [-4.983, 7.809, 12.384], [-3.915, 5.549, 12.384], [-2.848, 3.288, 12.384], [-1.78, 1.028, 12.384], [-5.695, -1.644, 12.384], [-6.407, 5.343, 12.384], [-5.339, 3.082, 12.384], [-4.271, 0.822, 12.384], [-8.898, 5.138, 12.384], [-7.831, 2.877, 12.384], [-6.763, 0.616, 12.384], [0.0, 0.0, 10.514], [-9.61, 3.905, 10.514], [-8.543, 1.644, 10.514], [-7.475, -0.616, 10.514], [-2.492, -0.206, 10.514], [-3.204, 6.782, 10.514], [-2.136, 4.521, 10.514], [-1.068, 2.26, 10.514], [-4.983, -0.411, 10.514], [-5.695, 6.576, 10.514], [-4.627, 4.316, 10.514], [-3.559, 2.055, 10.514], [-8.187, 6.371, 10.514], [-7.119, 4.11, 10.514], [-6.051, 1.85, 10.514], [-8.187, -1.85, 8.707], [-8.898, 5.138, 8.707], [-7.831, 2.877, 8.707], [-6.763, 0.616, 8.707], [-1.78, 1.028, 8.707], [-2.492, 8.015, 8.707], [-1.424, 5.754, 8.707], [-9.254, 0.411, 8.707], [-4.271, 0.822, 8.707], [-4.983, 7.809, 8.707], [-3.915, 5.549, 8.707], [-2.848, 3.288, 8.707], [-5.695, -1.644, 8.707], [-6.407, 5.343, 8.707], [-5.339, 3.082, 8.707], [-7.475, -0.616, 7.0], [-8.187, 6.371, 7.0], [-7.119, 4.11, 7.0], [-6.051, 1.85, 7.0], [-1.068, 2.26, 7.0], [0.0, 0.0, 7.0], [-9.61, 3.905, 7.0], [-8.543, 1.644, 7.0], [-3.559, 2.055, 7.0], [-2.492, -0.206, 7.0], [-3.204, 6.782, 7.0], [-2.136, 4.521, 7.0], [-4.983, -0.411, 7.0], [-5.695, 6.576, 7.0], [-4.627, 4.316, 7.0]]}, "structure_after_dft": {"cell_A": [[-1.78, 9.248, 0.0], [-8.899, -3.083, 0.0], [0.0, 0.0, 24.94]], "symbols": ["As", "As", "As", "As", "As", "As", "As", "As", "As", "As", "As", "As", "As", "As", "As", "As", "Fe", "Fe", "Fe", "Fe", "Fe", "Fe", "Fe", "Fe", "Fe", "Fe", "Fe", "Fe", "Fe", "Fe", "Fe", "Fe", "Fe", "Fe", "Fe", "Fe", "Fe", "Fe", "Fe", "Fe", "Fe", "Fe", "Fe", "Fe", "Fe", "Fe", "Fe", "Fe", "Fe", "Fe", "Fe", "Fe", "Fe", "Fe", "Fe", "Fe", "Fe", "Fe", "Fe", "Fe", "Fe", "Fe", "Fe", "Fe", "Fe", "Fe", "Fe", "Fe", "Fe", "Fe", "Fe", "Fe", "Fe", "Fe", "Fe", "Fe", "Fe", "Fe", "Fe", "Fe", "Fe", "Fe", "Fe", "Fe", "Fe", "Fe", "Fe", "Fe", "Fe", "Fe", "Fe"], "positions_A": [[-14.292, 4.072, 16.638], [-12.494, 5.155, 17.944], [-16.032, 7.226, 16.744], [-14.211, 8.206, 18.1], [-10.653, 4.088, 16.704], [-8.925, 5.155, 18.175], [-12.505, 7.222, 16.482], [-10.71, 8.246, 17.946], [-14.274, 10.273, 16.741], [-12.476, 11.281, 18.13], [-7.147, 4.128, 16.743], [-5.367, 5.132, 18.154], [-8.865, 7.185, 16.705], [-7.107, 8.248, 18.131], [-10.671, 10.344, 16.639], [-8.907, 11.332, 18.155], [-3.199, 6.787, 14.493], [-2.138, 4.517, 14.535], [-1.057, 2.284, 14.464], [-0.003, 0.002, 14.463], [-5.683, 6.618, 14.389], [-4.633, 4.322, 14.512], [-3.55, 2.05, 14.558], [-2.506, -0.226, 14.465], [-8.182, 6.374, 14.505], [-7.138, 4.121, 14.385], [-6.059, 1.852, 14.512], [-4.98, -0.406, 14.535], [-9.611, 3.899, 14.504], [-8.573, 1.613, 14.388], [-7.478, -0.623, 14.493], [-2.492, 8.015, 12.477], [-1.424, 5.754, 12.477], [-9.254, 0.411, 12.477], [-8.187, -1.85, 12.477], [-4.983, 7.809, 12.477], [-3.915, 5.549, 12.477], [-2.848, 3.288, 12.477], [-1.78, 1.028, 12.477], [-5.695, -1.644, 12.477], [-6.407, 5.343, 12.477], [-5.339, 3.082, 12.477], [-4.271, 0.822, 12.477], [-8.898, 5.138, 12.477], [-7.831, 2.877, 12.477], [-6.763, 0.616, 12.477], [0.0, 0.0, 10.471], [-9.61, 3.905, 10.471], [-8.543, 1.644, 10.471], [-7.475, -0.616, 10.471], [-2.492, -0.206, 10.471], [-3.204, 6.782, 10.471], [-2.136, 4.521, 10.471], [-1.068, 2.26, 10.471], [-4.983, -0.411, 10.471], [-5.695, 6.576, 10.471], [-4.627, 4.316, 10.471], [-3.559, 2.055, 10.471], [-8.187, 6.371, 10.471], [-7.119, 4.11, 10.471], [-6.051, 1.85, 10.471], [-8.187, -1.85, 8.463], [-8.898, 5.138, 8.463], [-7.831, 2.877, 8.463], [-6.763, 0.616, 8.463], [-1.78, 1.028, 8.463], [-2.492, 8.015, 8.463], [-1.424, 5.754, 8.463], [-9.254, 0.411, 8.463], [-4.271, 0.822, 8.463], [-4.983, 7.809, 8.463], [-3.915, 5.549, 8.463], [-2.848, 3.288, 8.463], [-5.695, -1.644, 8.463], [-6.407, 5.343, 8.463], [-5.339, 3.082, 8.463], [-7.475, -0.616, 6.487], [-8.187, 6.371, 6.487], [-7.119, 4.11, 6.487], [-6.051, 1.85, 6.487], [-1.068, 2.26, 6.487], [0.0, 0.0, 6.487], [-9.61, 3.905, 6.487], [-8.543, 1.644, 6.487], [-3.559, 2.055, 6.487], [-2.492, -0.206, 6.487], [-3.204, 6.782, 6.487], [-2.136, 4.521, 6.487], [-4.983, -0.411, 6.487], [-5.695, 6.576, 6.487], [-4.627, 4.316, 6.487]]}}, {"contact_thickness": "6 planes", "contact_strains": [0.0172, -0.0033], "area_A2": 87.78, "weight": 0.5, "values": {"electron_barrier_eV": 0.795, "hole_barrier_eV": 1.309, "work_function_of_slab_underside_eV": 4.953, "vacuum_level_change_on_adding_sheet_eV": -0.46, "rigid_work_of_separation_J_per_m2": 1.803, "spacing_between_outer_planes_A": 2.201}, "largest_force_eV_per_A": 0.03, "structure_from_learned_potential": {"cell_A": [[-1.78, 9.248, 0.0], [-8.899, -3.083, 0.0], [0.0, 0.0, 26.742]], "symbols": ["As", "As", "As", "As", "As", "As", "As", "As", "As", "As", "As", "As", "As", "As", "As", "As", "Fe", "Fe", "Fe", "Fe", "Fe", "Fe", "Fe", "Fe", "Fe", "Fe", "Fe", "Fe", "Fe", "Fe", "Fe", "Fe", "Fe", "Fe", "Fe", "Fe", "Fe", "Fe", "Fe", "Fe", "Fe", "Fe", "Fe", "Fe", "Fe", "Fe", "Fe", "Fe", "Fe", "Fe", "Fe", "Fe", "Fe", "Fe", "Fe", "Fe", "Fe", "Fe", "Fe", "Fe", "Fe", "Fe", "Fe", "Fe", "Fe", "Fe", "Fe", "Fe", "Fe", "Fe", "Fe", "Fe", "Fe", "Fe", "Fe", "Fe", "Fe", "Fe", "Fe", "Fe", "Fe", "Fe", "Fe", "Fe", "Fe", "Fe", "Fe", "Fe", "Fe", "Fe", "Fe", "Fe", "Fe", "Fe", "Fe", "Fe", "Fe", "Fe", "Fe", "Fe", "Fe", "Fe", "Fe", "Fe", "Fe", "Fe"], "positions_A": [[-9.609, 8.094, 18.152], [-7.767, 9.046, 19.516], [-11.277, 11.096, 18.229], [-9.599, 12.162, 19.742], [-6.044, 7.984, 18.045], [-4.219, 9.046, 19.326], [-7.86, 11.15, 18.22], [-5.992, 12.116, 19.517], [-9.519, 14.146, 18.22], [-7.803, 15.237, 19.628], [-2.392, 7.987, 17.902], [-0.669, 9.077, 19.456], [-4.182, 11.174, 18.076], [-2.462, 12.158, 19.662], [-6.074, 14.186, 18.136], [-4.249, 15.201, 19.459], [-3.64, 7.094, 15.928], [-2.587, 4.828, 15.922], [-1.619, 2.472, 15.966], [-0.483, 0.229, 15.927], [-6.152, 6.944, 15.963], [-5.02, 4.684, 15.958], [-4.068, 2.317, 15.928], [-3.005, 0.087, 15.963], [-8.676, 6.616, 15.919], [-7.571, 4.438, 15.983], [-6.51, 2.128, 15.978], [-5.464, -0.103, 15.93], [-10.055, 4.162, 15.932], [-9.045, 1.882, 15.984], [-7.987, -0.451, 15.963], [-2.492, 8.015, 14.179], [-1.424, 5.754, 14.179], [-9.254, 0.411, 14.179], [-8.187, -1.85, 14.179], [-4.983, 7.809, 14.179], [-3.915, 5.549, 14.179], [-2.848, 3.288, 14.179], [-1.78, 1.028, 14.179], [-5.695, -1.644, 14.179], [-6.407, 5.343, 14.179], [-5.339, 3.082, 14.179], [-4.271, 0.822, 14.179], [-8.898, 5.138, 14.179], [-7.831, 2.877, 14.179], [-6.763, 0.616, 14.179], [0.0, 0.0, 12.332], [-9.61, 3.905, 12.332], [-8.543, 1.644, 12.332], [-7.475, -0.616, 12.332], [-2.492, -0.206, 12.332], [-3.204, 6.782, 12.332], [-2.136, 4.521, 12.332], [-1.068, 2.26, 12.332], [-4.983, -0.411, 12.332], [-5.695, 6.576, 12.332], [-4.627, 4.316, 12.332], [-3.559, 2.055, 12.332], [-8.187, 6.371, 12.332], [-7.119, 4.11, 12.332], [-6.051, 1.85, 12.332], [-8.187, -1.85, 10.519], [-8.898, 5.138, 10.519], [-7.831, 2.877, 10.519], [-6.763, 0.616, 10.519], [-1.78, 1.028, 10.519], [-2.492, 8.015, 10.519], [-1.424, 5.754, 10.519], [-9.254, 0.411, 10.519], [-4.271, 0.822, 10.519], [-4.983, 7.809, 10.519], [-3.915, 5.549, 10.519], [-2.848, 3.288, 10.519], [-5.695, -1.644, 10.519], [-6.407, 5.343, 10.519], [-5.339, 3.082, 10.519], [-7.475, -0.616, 8.709], [-8.187, 6.371, 8.709], [-7.119, 4.11, 8.709], [-6.051, 1.85, 8.709], [-1.068, 2.26, 8.709], [0.0, 0.0, 8.709], [-9.61, 3.905, 8.709], [-8.543, 1.644, 8.709], [-3.559, 2.055, 8.709], [-2.492, -0.206, 8.709], [-3.204, 6.782, 8.709], [-2.136, 4.521, 8.709], [-4.983, -0.411, 8.709], [-5.695, 6.576, 8.709], [-4.627, 4.316, 8.709], [-6.763, 0.616, 7.0], [-5.695, -1.644, 7.0], [-6.407, 5.343, 7.0], [-5.339, 3.082, 7.0], [-9.254, 0.411, 7.0], [-8.187, -1.85, 7.0], [-8.898, 5.138, 7.0], [-7.831, 2.877, 7.0], [-2.848, 3.288, 7.0], [-1.78, 1.028, 7.0], [-2.492, 8.015, 7.0], [-1.424, 5.754, 7.0], [-4.271, 0.822, 7.0], [-4.983, 7.809, 7.0], [-3.915, 5.549, 7.0]]}, "structure_after_dft": {"cell_A": [[-1.78, 9.248, 0.0], [-8.899, -3.083, 0.0], [0.0, 0.0, 26.742]], "symbols": ["As", "As", "As", "As", "As", "As", "As", "As", "As", "As", "As", "As", "As", "As", "As", "As", "Fe", "Fe", "Fe", "Fe", "Fe", "Fe", "Fe", "Fe", "Fe", "Fe", "Fe", "Fe", "Fe", "Fe", "Fe", "Fe", "Fe", "Fe", "Fe", "Fe", "Fe", "Fe", "Fe", "Fe", "Fe", "Fe", "Fe", "Fe", "Fe", "Fe", "Fe", "Fe", "Fe", "Fe", "Fe", "Fe", "Fe", "Fe", "Fe", "Fe", "Fe", "Fe", "Fe", "Fe", "Fe", "Fe", "Fe", "Fe", "Fe", "Fe", "Fe", "Fe", "Fe", "Fe", "Fe", "Fe", "Fe", "Fe", "Fe", "Fe", "Fe", "Fe", "Fe", "Fe", "Fe", "Fe", "Fe", "Fe", "Fe", "Fe", "Fe", "Fe", "Fe", "Fe", "Fe", "Fe", "Fe", "Fe", "Fe", "Fe", "Fe", "Fe", "Fe", "Fe", "Fe", "Fe", "Fe", "Fe", "Fe", "Fe"], "positions_A": [[-9.602, 8.103, 18.554], [-7.84, 9.09, 20.069], [-11.36, 11.092, 18.611], [-9.635, 12.162, 20.084], [-6.066, 8.065, 18.661], [-4.242, 9.045, 20.012], [-7.86, 11.132, 18.654], [-6.079, 12.136, 20.062], [-9.575, 14.191, 18.616], [-7.816, 15.248, 20.044], [-2.541, 8.064, 18.393], [-0.744, 9.086, 19.857], [-4.307, 11.112, 18.653], [-2.507, 12.122, 20.041], [-6.107, 14.158, 18.547], [-4.306, 15.243, 19.847], [-3.218, 6.764, 16.373], [-2.133, 4.528, 16.397], [-1.074, 2.255, 16.439], [0.01, 0.022, 16.368], [-5.691, 6.588, 16.442], [-4.616, 4.362, 16.295], [-3.568, 2.065, 16.418], [-2.483, -0.208, 16.461], [-8.189, 6.365, 16.398], [-7.113, 4.116, 16.411], [-6.07, 1.862, 16.29], [-4.994, -0.404, 16.417], [-9.614, 3.906, 16.365], [-8.546, 1.637, 16.409], [-7.509, -0.65, 16.292], [-2.492, 8.015, 14.376], [-1.424, 5.754, 14.376], [-9.254, 0.411, 14.376], [-8.187, -1.85, 14.376], [-4.983, 7.809, 14.376], [-3.915, 5.549, 14.376], [-2.848, 3.288, 14.376], [-1.78, 1.028, 14.376], [-5.695, -1.644, 14.376], [-6.407, 5.343, 14.376], [-5.339, 3.082, 14.376], [-4.271, 0.822, 14.376], [-8.898, 5.138, 14.376], [-7.831, 2.877, 14.376], [-6.763, 0.616, 14.376], [0.0, 0.0, 12.364], [-9.61, 3.905, 12.364], [-8.543, 1.644, 12.364], [-7.475, -0.616, 12.364], [-2.492, -0.206, 12.364], [-3.204, 6.782, 12.364], [-2.136, 4.521, 12.364], [-1.068, 2.26, 12.364], [-4.983, -0.411, 12.364], [-5.695, 6.576, 12.364], [-4.627, 4.316, 12.364], [-3.559, 2.055, 12.364], [-8.187, 6.371, 12.364], [-7.119, 4.11, 12.364], [-6.051, 1.85, 12.364], [-8.187, -1.85, 10.358], [-8.898, 5.138, 10.358], [-7.831, 2.877, 10.358], [-6.763, 0.616, 10.358], [-1.78, 1.028, 10.358], [-2.492, 8.015, 10.358], [-1.424, 5.754, 10.358], [-9.254, 0.411, 10.358], [-4.271, 0.822, 10.358], [-4.983, 7.809, 10.358], [-3.915, 5.549, 10.358], [-2.848, 3.288, 10.358], [-5.695, -1.644, 10.358], [-6.407, 5.343, 10.358], [-5.339, 3.082, 10.358], [-7.475, -0.616, 8.348], [-8.187, 6.371, 8.348], [-7.119, 4.11, 8.348], [-6.051, 1.85, 8.348], [-1.068, 2.26, 8.348], [0.0, 0.0, 8.348], [-9.61, 3.905, 8.348], [-8.543, 1.644, 8.348], [-3.559, 2.055, 8.348], [-2.492, -0.206, 8.348], [-3.204, 6.782, 8.348], [-2.136, 4.521, 8.348], [-4.983, -0.411, 8.348], [-5.695, 6.576, 8.348], [-4.627, 4.316, 8.348], [-6.763, 0.616, 6.37], [-5.695, -1.644, 6.37], [-6.407, 5.343, 6.37], [-5.339, 3.082, 6.37], [-9.254, 0.411, 6.37], [-8.187, -1.85, 6.37], [-8.898, 5.138, 6.37], [-7.831, 2.877, 6.37], [-2.848, 3.288, 6.37], [-1.78, 1.028, 6.37], [-2.492, 8.015, 6.37], [-1.424, 5.754, 6.37], [-4.271, 0.822, 6.37], [-4.983, 7.809, 6.37], [-3.915, 5.549, 6.37]]}}], "notes_on_the_results": {"notes": ["the sheet is chemically bound, by over 1 J/m², so mixed states may lie in its gap, and the barriers only say where the free sheet's edges would lie"]}, "run_times": ["starting structure from the learned potential PET-MAD, 2 runs (91 to 106 atoms): 66 to 75 s each on 16 vCPUs (AMD EPYC).", "r²SCAN+rVV10 relaxation in our DFT code, 2 runs (91 to 106 atoms): 3,115 to 3,283 s each on 60 vCPUs (AMD EPYC).", "r²SCAN+rVV10 single point in our DFT code, 2 runs (91 to 106 atoms): 968 to 3,559 s each on 60 vCPUs (AMD EPYC, Intel Xeon).", "r²SCAN+rVV10 single points on the whole and its two parts in our DFT code, 2 runs (91 to 106 atoms): 660 to 1,294 s each on 60 vCPUs (AMD EPYC, Intel Xeon)."]}